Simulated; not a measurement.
{"formula": "C2H6BF4N5", "space_group": "P-1", "property": "band gap", "method": {"name": "HSE06, without phonons or spin–orbit coupling, but for the values that name the coupling", "program": "dft", "known_error": "In our tests on crystals of molecules or rare-gas atoms, HSE06's gap was 2 to 4.6 eV narrower than our G₀W₀'s and 3.8 narrower than one measured band gap, though 0.3 above one edge of absorption."}, "notes": ["HSE06's band edges were sought on its k-mesh, at points where the ground state's bands lie at or near their edges, and where its own levels pointed to a narrower gap. So a place that symmetry doesn't fix is usually taken from those bands, and is only rough.", "Coordinates of k are in the reciprocal axes of the conventional cell."], "structure": {"cell": {"a": 5.122, "b": 7.388, "c": 8.864, "alpha": 104.73, "beta": 83.32, "gamma": 96.2}, "sites": [["C", "2i", 0.002, 0.3926, 0.1866], ["C", "2i", 0.2149, 0.5651, 0.382], ["H", "2i", 0.0781, 0.3232, 0.7139], ["H", "2i", 0.1894, 0.8014, 0.9737], ["H", "2i", 0.2026, 0.1572, 0.1831], ["H", "2i", 0.2463, 0.8422, 0.4914], ["H", "2i", 0.2943, 0.5777, 0.9334], ["H", "2i", 0.4373, 0.7005, 0.5546], ["B", "2i", 0.383, 0.131, 0.8102], ["N", "2i", 0.0264, 0.5662, 0.2837], ["N", "2i", 0.1546, 0.6621, 0.9288], ["N", "2i", 0.1731, 0.2945, 0.2263], ["N", "2i", 0.2788, 0.7127, 0.4986], ["N", "2i", 0.3086, 0.3995, 0.3501], ["F", "2i", 0.2355, 0.0459, 0.9205], ["F", "2i", 0.2382, 0.1076, 0.68], ["F", "2i", 0.3767, 0.9492, 0.2363], ["F", "2i", 0.4287, 0.3244, 0.8772]], "relaxed_in": "r²SCAN+rVV10", "starting_structure": "a calculated one from the Materials Project"}, "values": {"band_gap_eV": 5.7, "gap_type": "indirect", "valence_top_at": "Γ", "conduction_bottom_at": "zone-boundary point k = (0.5, 0, 0.5)", "least_direct_gap_eV": 5.8, "least_direct_gap_at": "near k = (−0.31, 0.04, 0.15)", "band_gap_with_spin_orbit_eV": 5.7}, "ground_state": {"method": "r²SCAN+rVV10", "program": "dft", "energy_above_hull_meV_per_atom": 81, "band_gap_eV": 4.7, "magnetic_order": "none"}, "notes_on_the_results": {"notes": ["Spin–orbit coupling doesn't change the gap in r²SCAN on this structure, and so is taken not to change HSE06's."]}, "run_times": {"this_property": ["HSE06 single point with band energies (36 atoms, 18 k-points, bands at 7 k-points): 14 s on 16 vCPUs (Intel Xeon 6975P-C).", "r²SCAN single point, 2 runs (36 atoms): 38 s (120 k-points) and 51 s (36 k-points) on 4 vCPUs.", "r²SCAN single point with band energies (36 atoms, 36 k-points, bands at 130 k-points): 8 s on 16 vCPUs (AMD EPYC).", "r²SCAN single point with band energies (36 atoms, 36 k-points, bands at 44 k-points): 3 s on one H100 GPU.", "r²SCAN+SOC single point with band energies (36 atoms, 36 k-points, with a search for the band edges over many further k-points): 13 s on 16 vCPUs (AMD EPYC).", "Together these used 15 vCPU-minutes and 3 s of an H100.", "Of these, the runs added for a study of the band edges with spin–orbit coupling (methods run: r²SCAN, r²SCAN+SOC) used 12 vCPU-minutes and 3 s of an H100.", "A calculation may also rest on runs that weren't added for it."]}}